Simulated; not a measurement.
{"material": "amorphous SiO₂/largely crystalline HfO₂ with an oxide layer of 75% Sn and 25% Lu", "family": "dipole layers between amorphous silica and largely crystalline hafnia", "design": {"dopant": "Lu", "codopant": "Sn", "share": 75}, "added_cations_1e14_per_cm2": {"Lu": 1.81, "Sn": 5.44}, "method": "Learned potentials made this structure. NEP89 quenched the two films, and PET-MAD relaxed them, and then, with every mass set to 25 u, melted the middle of the stack at 5000 K, held it at 3200 K for 4.5 ps, cooled it to 1400 K in 9 ps and then to 100 K, and relaxed it. r²SCAN at 500 eV (PAW, Γ point, dipole correction) then relaxed it for up to 12 steps, towards 0.12 eV/Å. Atoms tagged 0 stayed where the potentials put them, and those tagged 2 moved as one body. The undoped stacks' and crystalline oxides' values were calculated beforehand in the DFT code, with the same PAW files. A threshold shift is the vacuum step of a blank, which is the same stack with a layer of HfO₂, less this stack's.", "check_against_measurements": "This method missed its check: for six elements, differences between mean shifts were 0.32 V off, where 0.25 was allowed and predicting no change gives 0.44. That supports a large change's direction, and not its size. The other quantities are unchecked. No measured shift was compared for Lu. No measured shift was compared for Sn.", "limits": "There is no silicon channel, gate metal or fixed charge, and the layer was put at the interface by hand. The potentials have no explicit long-range electrostatics. PET-MAD's energies favour large dipoles more than r²SCAN's do, so it probably exaggerates differences between layers. The slab's free faces can set its gap. The melt's height is fixed by an assumed volume for each oxide, which the added thickness mostly repeats.", "note": "This is one small glass. Its step scatters from glass to glass by 0.6 to 1.2 V, depending on the layer, so only the mean of many is a prediction. A state's shares are as the DFT code divides it among the atoms, and another division would give other shares.", "zero_of_the_shifts": "The blank only adds HfO₂ to HfO₂, which should shift nothing, yet its vacuum step lies 0.26 ± 0.05 V from that of the stack with no layer, for an unknown cause. So the zero of these shifts is unsure by about that much, and those from the blank were mostly more negative than the measured ones. This layer's mean shift is negative from the blank and positive from the stack with no layer, so the calculation doesn't show which way it moves a threshold.", "threshold_shift_of_all_cells_V": {"mean": -0.09, "standard_error": 0.071, "cells": 122, "mean_from_the_stack_with_no_layer": 0.162}, "r2SCAN": {"vacuum_step_hafnia_less_silica_eV": -0.502, "slab_gap_eV": 0.921, "highest_filled_state_shares": {"O": 0.94, "Si": 0.0, "Hf": 0.06, "Lu": 0.0, "Sn": 0.0}, "lowest_empty_state_shares": {"O": 0.5, "Si": 0.03, "Hf": 0.01, "Lu": 0.0, "Sn": 0.45}, "threshold_shift_V": -1.194, "largest_force_left_eV_per_angstrom": 0.486, "dopants": {"Lu": {"effective_coordination_number": 5.6, "oxygen_bond_angstrom": 2.252, "share_of_its_oxygens_on_Si": 0.73, "share_of_its_oxygens_on_Hf": 0.36}, "Sn": {"effective_coordination_number": 5.08, "oxygen_bond_angstrom": 2.041, "share_of_its_oxygens_on_Si": 0.33, "share_of_its_oxygens_on_Hf": 0.67}}, "Si_O_Si_bridges": 41, "oxygens_on_one_Si": 14, "O_O_bonds": 0}, "structure_from_the_learned_potentials": {"cell_angstrom": [10.5, 10.5, 29.0], "elements": "O O O O O Si Si O O O O O O O Si O O Si O O O Si Si Si Si O O Si O O O Si O Si O O O O O O O Si O O O Si O Si O O Si Si O O Si O Si O O Si Si O O O Si O Si O O Si O Si O O O O Hf Hf O Hf Hf O O O O O O O O Hf O O Hf Hf O Hf O Hf Hf O O O Hf O Hf Hf O Hf O Hf O O O O Hf O Hf Hf O Hf O Hf O Hf O O O O O O O O O O O O O O O Hf Hf Hf O O Lu O O O O O Sn Sn O O Sn Sn O O O O O O Lu Sn Sn O O", "tags": "00010000110000011110000101110100111110010010011010111110110100111001111021121221221111122221212221111121122211212212122211121112221211222121211211111111111111111111111", "positions_angstrom": [[8.595, 2.858, 5.167], [7.49, 2.323, 7.477], [4.572, 2.184, 7.762], [5.64, 8.472, 12.58], [8.938, 7.068, 8.418], [7.246, 3.088, 6.068], [4.482, 1.883, 6.172], [7.182, 4.684, 6.351], [4.77, 6.268, 11.438], [5.334, 0.007, 8.879], [0.291, 10.341, 7.832], [3.583, 8.041, 5.715], [9.866, 8.601, 6.125], [5.073, 6.066, 6.279], [10.054, 2.414, 5.769], [3.145, 2.602, 15.674], [2.113, 6.112, 11.85], [5.437, 1.61, 8.999], [6.101, 2.388, 10.119], [5.875, 2.416, 5.488], [7.478, 7.368, 6.317], [3.532, 6.531, 6.319], [8.811, 2.454, 8.399], [0.615, 8.3, 16.635], [6.568, 6.095, 6.854], [8.934, 3.657, 9.425], [3.129, 0.426, 10.096], [3.543, 5.207, 11.471], [2.935, 6.519, 7.84], [3.302, 4.758, 9.918], [10.207, 0.818, 5.431], [3.209, 9.513, 6.303], [3.538, 4.029, 12.532], [10.452, 8.971, 11.668], [1.48, 9.598, 11.532], [1.381, 1.846, 11.732], [8.923, 1.123, 9.281], [2.65, 5.409, 5.506], [6.499, 6.269, 8.475], [8.362, 3.203, 12.082], [4.184, 0.282, 5.927], [2.167, 3.931, 6.046], [1.006, 5.89, 9.425], [8.343, 9.506, 7.944], [10.048, 2.59, 7.379], [7.696, 6.686, 9.511], [4.438, 0.274, 15.125], [9.527, 10.202, 8.841], [8.091, 5.607, 10.636], [0.786, 3.398, 5.343], [5.42, 7.746, 11.157], [2.227, 0.523, 11.481], [9.924, 9.387, 10.119], [4.302, 8.507, 10.222], [0.664, 6.027, 10.996], [2.064, 4.099, 7.681], [3.925, 9.755, 9.282], [10.363, 9.354, 15.686], [1.741, 9.798, 5.707], [8.88, 4.206, 10.962], [8.673, 8.107, 7.149], [3.147, 9.31, 7.905], [10.357, 7.343, 11.318], [10.33, 8.13, 17.996], [9.583, 9.381, 14.176], [3.262, 2.797, 5.642], [2.335, 5.307, 8.752], [6.87, 7.792, 10.389], [3.291, 0.584, 12.782], [3.09, 10.445, 14.269], [8.972, 0.495, 14.478], [0.245, 10.005, 6.241], [4.029, 2.888, 23.766], [8.029, 2.169, 19.499], [10.011, 4.99, 18.006], [1.587, 2.887, 23.827], [6.613, 0.781, 19.069], [2.736, 4.636, 23.401], [9.237, 8.136, 21.812], [3.462, 4.618, 16.125], [0.148, 6.386, 22.302], [9.277, 9.891, 23.763], [5.054, 6.495, 20.194], [2.157, 8.768, 17.01], [2.824, 9.765, 19.874], [0.072, 9.83, 20.246], [9.097, 5.02, 14.857], [9.277, 2.891, 23.765], [6.835, 2.888, 23.82], [2.735, 1.136, 23.4], [6.516, 1.139, 22.002], [6.606, 4.758, 19.115], [7.982, 4.638, 23.394], [4.392, 4.508, 19.712], [1.587, 9.885, 23.825], [0.15, 2.888, 22.296], [9.239, 1.144, 21.809], [3.453, 1.158, 19.671], [9.858, 1.02, 19.479], [8.092, 3.426, 17.021], [3.532, 6.482, 15.347], [4.642, 1.335, 17.981], [2.736, 8.135, 23.402], [4.576, 7.982, 18.09], [9.368, 8.148, 19.664], [5.398, 6.389, 22.292], [6.512, 4.639, 22.003], [7.983, 8.137, 23.394], [3.008, 8.821, 14.344], [1.453, 1.799, 16.659], [3.989, 1.139, 21.815], [1.731, 1.265, 18.549], [6.836, 6.389, 23.818], [4.029, 9.891, 23.772], [6.174, 6.586, 18.233], [3.987, 8.142, 21.815], [3.45, 7.925, 19.773], [7.986, 1.139, 23.392], [1.264, 1.137, 22.011], [0.151, 9.886, 22.296], [10.43, 6.377, 20.223], [8.405, 4.02, 18.884], [8.258, 10.139, 19.29], [5.398, 2.888, 22.293], [4.326, 5.185, 17.824], [0.342, 8.453, 13.43], [1.725, 4.05, 17.265], [1.262, 4.639, 22.015], [1.589, 6.386, 23.833], [4.032, 6.389, 23.769], [1.798, 0.705, 14.898], [6.837, 9.889, 23.82], [10.387, 3.109, 19.986], [6.997, 5.977, 16.598], [9.234, 4.644, 21.81], [3.985, 4.642, 21.812], [9.277, 6.388, 23.774], [6.942, 0.893, 17.013], [1.264, 8.132, 22.014], [5.299, 1.781, 16.087], [5.398, 9.889, 22.297], [7.216, 4.586, 15.223], [5.358, 10.181, 20.142], [6.514, 8.139, 22.003], [2.067, 2.838, 13.496], [1.684, 4.744, 14.593], [6.478, 5.777, 13.84], [5.196, 2.662, 20.171], [2.533, 6.12, 19.608], [5.288, 3.786, 15.793], [8.643, 1.682, 16.055], [0.128, 4.811, 16.019], [7.127, 2.373, 14.771], [8.366, 8.328, 14.421], [6.594, 7.682, 14.137], [1.104, 4.717, 19.343], [0.732, 6.838, 15.874], [9.972, 1.156, 17.476], [5.795, 8.402, 15.769], [0.018, 2.745, 15.558], [7.66, 7.397, 19.137], [10.379, 4.696, 11.461], [1.813, 6.956, 13.979], [7.687, 1.328, 12.731], [3.9, 8.28, 16.183], [2.713, 3.379, 19.734], [9.315, 9.857, 12.486]]}, "structure_after_r2SCAN": {"cell_angstrom": [10.5, 10.5, 29.0], "elements": "O O O O O Si Si O O O O O O O Si O O Si O O O Si Si Si Si O O Si O O O Si O Si O O O O O O O Si O O O Si O Si O O Si Si O O Si O Si O O Si Si O O O Si O Si O O Si O Si O O O O Hf Hf O Hf Hf O O O O O O O O Hf O O Hf Hf O Hf O Hf Hf O O O Hf O Hf Hf O Hf O Hf O O O O Hf O Hf Hf O Hf O Hf O Hf O O O O O O O O O O O O O O O Hf Hf Hf O O Lu O O O O O Sn Sn O O Sn Sn O O O O O O Lu Sn Sn O O", "tags": "00010000110000011110000101110100111110010010011010111110110100111001111021121221221111122221212221111121122211212212122211121112221211222121211211111111111111111111111", "positions_angstrom": [[8.595, 2.858, 5.167], [7.49, 2.323, 7.477], [4.572, 2.184, 7.762], [5.634, 8.613, 12.538], [8.938, 7.068, 8.418], [7.246, 3.088, 6.068], [4.482, 1.883, 6.172], [7.182, 4.684, 6.351], [4.869, 6.35, 11.279], [5.397, -0.036, 8.767], [0.291, 10.341, 7.832], [3.583, 8.041, 5.715], [9.866, 8.601, 6.125], [5.073, 6.066, 6.279], [10.054, 2.414, 5.769], [3.125, 2.934, 15.34], [2.267, 6.217, 11.731], [5.38, 1.559, 9.019], [6.129, 2.227, 10.178], [5.875, 2.416, 5.488], [7.478, 7.368, 6.317], [3.532, 6.531, 6.319], [8.811, 2.454, 8.399], [0.647, 8.622, 16.46], [6.568, 6.095, 6.854], [8.924, 3.733, 9.353], [3.283, 0.634, 9.932], [3.665, 5.298, 11.398], [2.935, 6.519, 7.84], [3.318, 4.756, 9.896], [10.207, 0.818, 5.431], [3.209, 9.513, 6.303], [3.672, 4.175, 12.513], [10.428, 9.309, 11.581], [1.339, 10.08, 11.237], [1.487, 2.27, 11.388], [8.99, 1.145, 9.324], [2.65, 5.409, 5.506], [6.499, 6.269, 8.475], [8.55, 3.342, 11.968], [4.184, 0.282, 5.927], [2.167, 3.931, 6.046], [1.031, 6.025, 9.389], [8.343, 9.506, 7.944], [10.048, 2.59, 7.379], [7.672, 6.772, 9.483], [4.163, 0.468, 15.053], [9.527, 10.202, 8.841], [8.16, 5.741, 10.624], [0.786, 3.398, 5.343], [5.444, 7.868, 11.131], [2.273, 0.897, 11.229], [9.779, 9.245, 10.074], [4.262, 8.619, 10.257], [0.793, 6.213, 10.961], [2.064, 4.099, 7.681], [3.968, 9.798, 9.221], [10.226, 9.677, 15.666], [1.741, 9.798, 5.707], [9.006, 4.379, 10.829], [8.673, 8.107, 7.149], [3.147, 9.31, 7.905], [10.715, 7.576, 11.567], [10.491, 8.362, 17.858], [9.503, 9.721, 14.211], [3.262, 2.797, 5.642], [2.335, 5.307, 8.752], [6.873, 7.915, 10.321], [3.253, 0.896, 12.575], [2.89, 10.78, 14.036], [9.044, 0.845, 14.392], [0.245, 10.005, 6.241], [3.988, 3.329, 23.414], [7.995, 2.686, 19.162], [10.027, 5.362, 17.659], [1.547, 3.328, 23.474], [6.521, 1.311, 18.827], [2.696, 5.078, 23.049], [9.196, 8.578, 21.46], [3.485, 4.994, 15.753], [0.108, 6.827, 21.95], [9.237, 10.333, 23.41], [5.05, 6.94, 19.794], [2.153, 9.198, 16.691], [2.758, 10.194, 19.53], [0.01, 10.261, 19.889], [9.078, 5.42, 14.503], [9.236, 3.332, 23.412], [6.795, 3.33, 23.467], [2.695, 1.578, 23.048], [6.476, 1.58, 21.649], [6.631, 5.28, 18.683], [7.942, 5.079, 23.041], [4.382, 4.958, 19.357], [1.546, 10.326, 23.473], [0.109, 3.33, 21.944], [9.199, 1.586, 21.456], [3.372, 1.577, 19.386], [9.785, 1.475, 19.235], [8.04, 3.932, 16.665], [3.549, 6.888, 14.984], [4.537, 1.745, 17.669], [2.695, 8.576, 23.05], [4.497, 8.398, 17.739], [9.298, 8.604, 19.354], [5.358, 6.83, 21.94], [6.472, 5.08, 21.65], [7.943, 8.579, 23.042], [2.816, 9.163, 14.009], [1.396, 2.267, 16.422], [3.948, 1.58, 21.462], [1.658, 1.705, 18.27], [6.796, 6.83, 23.466], [3.989, 10.332, 23.42], [6.122, 7.069, 17.796], [3.947, 8.584, 21.463], [3.409, 8.365, 19.446], [7.945, 1.58, 23.04], [1.224, 1.579, 21.658], [0.111, 10.327, 21.943], [10.323, 6.749, 19.885], [8.411, 4.518, 18.627], [8.175, 10.647, 19.004], [5.358, 3.33, 21.941], [4.306, 5.571, 17.435], [0.23, 9.139, 13.268], [1.733, 4.405, 16.878], [1.222, 5.08, 21.663], [1.548, 6.827, 23.48], [3.991, 6.83, 23.416], [1.612, 1.11, 14.582], [6.796, 10.33, 23.468], [10.369, 3.554, 19.68], [6.806, 6.48, 15.985], [9.193, 5.086, 21.457], [3.944, 5.084, 21.46], [9.237, 6.829, 23.421], [6.87, 1.397, 16.716], [1.224, 8.574, 21.661], [5.12, 2.076, 15.822], [5.357, 10.331, 21.944], [7.202, 4.895, 14.836], [5.291, 10.624, 19.794], [6.474, 8.581, 21.651], [1.97, 3.174, 13.295], [1.646, 5.135, 14.292], [6.567, 6.03, 13.38], [5.216, 3.097, 19.783], [2.513, 6.561, 19.257], [5.325, 4.052, 15.45], [8.587, 2.152, 15.901], [0.09, 5.196, 15.7], [7.165, 2.55, 14.225], [8.291, 8.705, 14.163], [6.589, 7.825, 14.128], [1.082, 5.162, 19.079], [0.707, 7.229, 15.576], [9.946, 1.616, 17.212], [5.781, 8.89, 15.545], [-0.07, 3.139, 15.234], [7.647, 7.912, 18.567], [10.463, 4.886, 11.396], [1.736, 7.314, 13.672], [8.158, 1.608, 12.687], [3.866, 8.737, 15.826], [2.699, 3.836, 19.385], [9.093, 10.392, 12.215]]}, "run_times": ["melt and quench of 2 cells with the learned potential PET-MAD, 64 runs (167 atoms): 2,305 to 6,877 s each on 4 vCPUs (AMD EPYC, Intel Xeon).", "r²SCAN relaxation, 128 runs (167 atoms): 154 to 1,148 s each on 16 vCPUs (AMD EPYC, Intel Xeon).", "HSE06 single point, 4 runs (167 atoms): 559 to 958 s each on 16 vCPUs (AMD EPYC, Intel Xeon)."]}